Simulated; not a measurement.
{"subject": "cubic BN with Cd on 3.12% of the B sites (2.7×10²¹ cm⁻³)", "series": ["Dopants on 3.12% of the B sites of cubic BN (2.7×10²¹ cm⁻³)", "Cd on B in cubic BN"], "host": {"name": "cubic BN", "space_group": "F-43m", "conventional_vectors_ang": {"a": [3.61, 0.0, 0.0], "b": [0.0, 3.61, 0.0], "c": [0.0, 0.0, 3.61]}, "about": "Its lattice was relaxed beforehand in our DFT code, with r²SCAN.", "conduction_edge_at": "X", "valence_edge_at": "Γ"}, "cell": {"about": "One neutral dopant in a periodic cell with the undoped lattice, so the dopants form an ordered array, all of them substitutional, with no pairs, clusters or compensating defects. It doesn't show whether so much can be dissolved, or how much of it would be active in a real sample. In particular, one neutral dopant can't form a negative DX centre by taking another's electron.", "formula": "B31N32Cd", "nearest_dopants_apart_ang": 7.2, "vectors_ang": [[7.219, 0.0, 0.0], [0.0, 7.219, 0.0], [0.0, 0.0, 7.219]]}, "structure": {"method": "r²SCAN in VASP 6.6.1 (our patched build), on a k-mesh of 4×4×4, shifted off Γ, with our own optimiser. PBEsol first relaxed 6 starts with no symmetry in a cell of 64 atoms: the dopant on its site, with its neighbours moved out or in, with a bond broken in either of two ways, and shaken. r²SCAN then relaxed the lowest few there, each with the symmetry that it nearly had, and the best once more with no symmetry and a bond stretched. A form with less symmetry is taken only if it's lower by about 0.03 eV. In r²SCAN, a dopant whose valence differs from the replaced atom's began with a moment, and unless one is given lost it, or was lower without it. A hybrid's own relaxation, which wasn't run, might trap a carrier that this leaves free.", "site": "B site, beside 4 N", "point_group": "-43m", "keeps_the_site's_symmetry": true, "dopant's_move_ang": 0.0, "bonds_ang": ["N 1.925", "N 1.925", "N 1.925", "N 1.925"], "moment_bohr_magnetons": 1.0, "the_replaced_atom's_bonds_ang": ["N 1.563", "N 1.563", "N 1.563", "N 1.563"], "atoms_near_the_dopant_ang": ["Cd 0.000 0.000 0.000", "N 1.112 -1.112 -1.112", "N 1.112 1.112 1.112", "N -1.112 -1.112 1.112", "N -1.112 1.112 -1.112", "B 0.032 1.848 1.848", "B -0.032 1.848 -1.848", "B -0.032 -1.848 1.848", "B 0.032 -1.848 -1.848", "B 1.848 0.032 1.848", "B 1.848 -0.032 -1.848", "B 1.848 1.848 0.032", "B 1.848 -1.848 -0.032", "B -1.848 -0.032 1.848", "B -1.848 0.032 -1.848", "B -1.848 1.848 -0.032", "B -1.848 -1.848 0.032", "N 0.900 -0.900 2.708", "N 0.900 0.900 -2.708", "N 0.900 2.708 -0.900", "N 0.900 -2.708 0.900", "N 2.708 -0.900 0.900", "N 2.708 0.900 -0.900", "N -2.708 -0.900 -0.900", "N -2.708 0.900 0.900", "N -0.900 -0.900 -2.708", "N -0.900 0.900 2.708", "N -0.900 2.708 0.900", "N -0.900 -2.708 -0.900"]}, "lattice_strain": {"method": "r²SCAN in VASP 6.6.1 (our patched build): the doped cell's stress, less the undoped cell's and corrected for the plane waves' cutoff and the forces left on its atoms, over the host's stiffness. This is the strain that would free the cell, to first order, averaged over the dopant's orientations. It includes the free carriers' own effect. The bands below are at the undoped lattice, and the gap's further change is the undoped host's under this strain, in r²SCAN.", "known_error": "Against measured lattices, for 17 dopants in Si, Ge, diamond, GaAs, GaSb and two oxides, the median error in the strain over the dopants' density was 0.25 Å³, or 9%, with every sign right, which passed our check. In those oxides, Nb's in SrTiO₃ was 1% too large, and Sn's in In₂O₃ 37% too small. It has no layered host.", "mean_linear_strain_percent": 1.394, "linear_strain_over_the_dopants'_density_ang3": 5.25, "gap's_further_change_eV": -0.055}, "bands": {"method": "Each method is a self-consistent run in VASP 6.6.1 (our patched build) on the structure above, with a Gaussian smearing of 0.08 eV and no spin–orbit coupling. Our own script unfolds its orbitals by projecting them on the host's Bloch states. A doped cell's band edge is where most of the weight of the host's edge state has gone, so the dopant's own states may lie in the gap beyond it. Where the dopant splits degenerate states, an edge or valley is the mean of those that fold onto one k-point of the cell. Changes are from the same cell with no dopant, and an edge's own shift is against the mean potential at the cores of the host's atoms beyond the dopant's neighbours. A share on an atom is that of the weight within all the atoms' spheres. Carriers count as free where over half of their orbital (or 35%, if that gives a whole number of them) lies on the host's few states nearest the edge, or nearly all on its nearest dozen, and the edge itself holds some. Two filled orbitals that share one such state evenly count as one. The plane waves reach 430 eV, with the PAW files B_GW, Cd_GW and N_GW. Levels are from the doped cell's valence edge, and their ranges are over the k-points that were run. The dopant's own are the states with over a quarter of their weight on it, within the energies that were looked at. For these levels, an edge that isn't well defined is taken as the undoped cell's, aligned by the potential at the cores, or, in a cell with no free carriers or partly filled band, as its lowest empty level, if that is higher.", "known_error": "Which of a dopant's carriers are bound, and its own levels, weren't checked against measurements, and one dopant in a cell can't be a mixture of charge states. Mo on 6.25% of In₂O₃'s In sites has no free electrons here in HSE06, though measured Mo-doped films have 2 to 5×10²⁰ cm⁻³. In our tests on F in ZnO and Al in Si, a cutoff of 620 eV with finer grids moved the meta-GGAs' change of gap, Fermi level and mass by at most 1%. For Al in 54 atoms of Si, a finer k-mesh moved HSE06's by 3%, 1% and under 1%. The array's shape matters. For 147 dopants in two shapes of cell, scaled to one concentration, r²SCAN's change of gap differed by a median of 0.012 eV (28% of it), and for one in ten by over 0.04 eV, or more than its own size.", "HSE06, a screened hybrid": {"k_mesh": "3×3×3, through Γ", "spin": "It was started with a moment, and the array's moments are all parallel. An edge's level is the two spins' mean.", "outcome": "It gives no free carriers to the host's bands. The Fermi level lies in a partly filled band of the dopant's own making.", "moment_bohr_magnetons": {"cell": 1.0, "in_the_dopant's_sphere": 0.14, "in_its_neighbours'": 0.48}, "undoped_gap_eV": 5.785, "conduction_edge": {"shift_eV": 0.153, "weight_kept_percent": 92, "on_the_dopant_percent": 6.1, "minority_spin_over_majority_eV": 0.013}, "valence_edge": {"note": "It isn't well defined, since the dopant spreads its weight over levels that lie well apart.", "split_in_the_majority_spin_between": [{"shift_eV": -0.595, "weight_percent": 50}, {"shift_eV": 0.506, "weight_percent": 43}]}, "impurity_bands_in_the_gap": [{"spin": "majority", "mean_eV": 0.32, "range_eV": [0.21, 0.51], "filled_percent": 100, "on_the_dopant_percent": 18, "on_its_neighbours_percent": 39, "can_hold_electrons": 2}, {"spin": "minority", "range_at_its_few_k_points_eV": [0.28, 1.1], "on_the_dopant_percent": 24, "on_its_neighbours_percent": 47, "can_hold_electrons": 1}, {"spin": "minority", "mean_eV": 0.97, "range_eV": [0.86, 1.1], "filled_percent": 52, "on_the_dopant_percent": 20, "on_its_neighbours_percent": 43, "can_hold_electrons": 2}], "energies_looked_at_eV": [-1.5, 9.4], "notes": ["Its k-mesh is too coarse to give a wide band's mean level or filling, and may part one such band into several entries."]}, "r²SCAN, a meta-GGA": {"k_mesh": "6×6×6, shifted off Γ", "spin": "It was started with a moment, and the array's moments are all parallel. An edge's level is the two spins' mean.", "outcome": "It gives no free carriers to the host's bands. The Fermi level lies in a partly filled band of the dopant's own making.", "moment_bohr_magnetons": {"cell": 1.0, "in_the_dopant's_sphere": 0.14, "in_its_neighbours'": 0.46}, "undoped_gap_eV": 4.99, "conduction_edge": {"shift_eV": 0.157, "weight_kept_percent": 91, "on_the_dopant_percent": 6.2, "minority_spin_over_majority_eV": 0.013}, "valence_edge": {"note": "It isn't well defined, since the dopant spreads its weight over levels that lie well apart.", "split_in_the_majority_spin_between": [{"shift_eV": -0.536, "weight_percent": 54}, {"shift_eV": 0.571, "weight_percent": 39}]}, "impurity_bands_in_the_gap": [{"spin": "minority", "mean_eV": 0.32, "range_eV": [0.11, 0.88], "filled_percent": 98, "on_the_dopant_percent": 24, "on_its_neighbours_percent": 47, "can_hold_electrons": 1}, {"spin": "majority", "mean_eV": 0.41, "range_eV": [0.3, 0.57], "filled_percent": 100, "on_the_dopant_percent": 19, "on_its_neighbours_percent": 40, "can_hold_electrons": 2}, {"spin": "minority", "mean_eV": 0.75, "range_eV": [0.65, 0.88], "filled_percent": 51, "on_the_dopant_percent": 20, "on_its_neighbours_percent": 42, "can_hold_electrons": 2}], "energies_looked_at_eV": [-1.5, 8.6]}, "TASK, a meta-GGA made for band gaps": {"k_mesh": "6×6×6, shifted off Γ", "spin": "It was started with a moment, and the array's moments are all parallel. An edge's level is the two spins' mean.", "outcome": "It gives no free carriers to the host's bands. The Fermi level lies in a partly filled band of the dopant's own making.", "moment_bohr_magnetons": {"cell": 1.0, "in_the_dopant's_sphere": 0.14, "in_its_neighbours'": 0.47}, "undoped_gap_eV": 5.444, "conduction_edge": {"shift_eV": 0.173, "weight_kept_percent": 92, "on_the_dopant_percent": 6.4, "minority_spin_over_majority_eV": 0.008}, "valence_edge": {"note": "It isn't well defined, since the dopant spreads its weight over levels that lie well apart.", "split_in_the_majority_spin_between": [{"shift_eV": -0.555, "weight_percent": 53}, {"shift_eV": 0.571, "weight_percent": 40}]}, "impurity_bands_in_the_gap": [{"spin": "minority", "mean_eV": 0.27, "range_eV": [0.06, 0.88], "filled_percent": 98, "on_the_dopant_percent": 24, "on_its_neighbours_percent": 46, "can_hold_electrons": 1}, {"spin": "majority", "mean_eV": 0.4, "range_eV": [0.29, 0.57], "filled_percent": 100, "on_the_dopant_percent": 18, "on_its_neighbours_percent": 40, "can_hold_electrons": 2}, {"spin": "minority", "mean_eV": 0.74, "range_eV": [0.64, 0.88], "filled_percent": 51, "on_the_dopant_percent": 20, "on_its_neighbours_percent": 42, "can_hold_electrons": 2}], "energies_looked_at_eV": [-1.5, 9.1]}, "LAK, a meta-GGA made for gaps and bonding": {"k_mesh": "6×6×6, shifted off Γ", "spin": "It was started with a moment, and the array's moments are all parallel. An edge's level is the two spins' mean.", "outcome": "It gives no free carriers to the host's bands. The Fermi level lies in a partly filled band of the dopant's own making.", "moment_bohr_magnetons": {"cell": 1.0, "in_the_dopant's_sphere": 0.15, "in_its_neighbours'": 0.47}, "undoped_gap_eV": 5.528, "conduction_edge": {"shift_eV": 0.128, "weight_kept_percent": 92, "on_the_dopant_percent": 6.0, "minority_spin_over_majority_eV": 0.006}, "valence_edge": {"note": "It isn't well defined, since the dopant spreads its weight over levels that lie well apart.", "split_in_the_majority_spin_between": [{"shift_eV": -0.533, "weight_percent": 56}, {"shift_eV": 0.628, "weight_percent": 37}]}, "impurity_bands_in_the_gap": [{"spin": "minority", "mean_eV": 0.41, "range_eV": [0.21, 0.96], "filled_percent": 98, "on_the_dopant_percent": 25, "on_its_neighbours_percent": 47, "can_hold_electrons": 1}, {"spin": "majority", "mean_eV": 0.47, "range_eV": [0.37, 0.63], "filled_percent": 100, "on_the_dopant_percent": 19, "on_its_neighbours_percent": 41, "can_hold_electrons": 2}, {"spin": "minority", "mean_eV": 0.83, "range_eV": [0.74, 0.96], "filled_percent": 51, "on_the_dopant_percent": 21, "on_its_neighbours_percent": 43, "can_hold_electrons": 2}], "energies_looked_at_eV": [-1.5, 9.2]}, "agreement": "The methods agree on the number of free carriers."}, "run_times": ["PBEsol relaxation of a doped cell in VASP, 6 runs (64 atoms): 156 to 247 s each on 8 vCPUs (AMD EPYC, Intel Xeon).", "r²SCAN relaxation of a doped cell in VASP (64 atoms): 409 s on 8 vCPUs (AMD EPYC).", "r²SCAN relaxation of a doped cell in VASP (64 atoms): 1,861 s on 32 vCPUs (Intel Xeon).", "r²SCAN stress of the doped cell in VASP (64 atoms): 346 s on 16 vCPUs (Intel Xeon).", "r²SCAN stress of the undoped cell in VASP (64 atoms): 207 s on 16 vCPUs (AMD EPYC).", "r²SCAN bands of the doped cell in VASP (64 atoms): 375 s on 16 vCPUs (Intel Xeon).", "r²SCAN bands of the undoped cell in VASP (64 atoms): 149 s on 16 vCPUs (AMD EPYC).", "TASK bands of the doped cell in VASP (64 atoms): 853 s on 16 vCPUs (AMD EPYC).", "TASK bands of the undoped cell in VASP (64 atoms): 167 s on 16 vCPUs (Intel Xeon).", "LAK bands of the doped cell in VASP (64 atoms): 550 s on 16 vCPUs (Intel Xeon).", "LAK bands of the undoped cell in VASP (64 atoms): 149 s on 16 vCPUs (AMD EPYC).", "HSE06 bands of the doped cell in VASP (64 atoms): 4,810 s on 32 vCPUs (Intel Xeon).", "HSE06 bands of the undoped cell in VASP (64 atoms): 1,611 s on 32 vCPUs (AMD EPYC)."]}